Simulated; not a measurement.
{"material": "amorphous Si₆₅Al₂₇Y₈ oxide", "family": "silicate, aluminate and oxynitride glasses", "design": {"Al": 27, "Mg": 0, "Sr": 0, "La": 0, "Y": 8, "Sc": 0, "Ta": 0, "Ti": 0, "nitrogen": 0}, "nominal_atomic_percent": {"Si": 23.01, "Al": 9.56, "Y": 2.83, "O": 64.6}, "method": "A learned potential (a NEP fitted to r²SCAN) cooled 16 melts of about 401 atoms from 3866 K at 7 K/ps in LAMMPS. Anions were kept from pairing in the melts, and any percentage of N in the name is of the anions. The densities and neighbours are the potential's, at 300 K, over the 16 that stayed amorphous. The mean coordination counts the anions around a cation, which lie within 2.4 Å of Al, 2.1 Å of Si and 3 Å of Y. The neighbours are counted in the same way. The rest are means over small cells, which the potential quenched faster. r²SCAN in the DFT code relaxed the atoms without spin, in a cell whose volume the potential had set, and HSE06 was run on the result. A gap lies between a cell's highest filled and lowest empty levels at Γ, so tail and defect states count. The formation energy is from the elements' crystals and O₂ and N₂ molecules, with no correction. The quench is many orders of magnitude faster than any real melt's, and the glass has no hydrogen or pores, so a deposited film may be denser or lighter. This composition may crystallise or unmix when it is really melted.", "check_against_measurements": {"summary": "This method's density was compared with 56 measurements on bulk silicate, aluminate and oxynitride glasses, of which 23 were new after the potential's last refit. It was 4% low on average and 11% low at worst, in the only glass with Ta, and a change between two glasses was off by 3.7% (root mean square). Only one glass had Ti, and every one with nitrogen also had Mg, Sr, Sc, Y or La. The number density is the same quantity over the known mean mass, so it has the same errors. No deposited film was compared, and nor was any gap, formation energy or coordination number.", "properties": {"density": {"bar": "met", "least_change_taken_as_resolved": "8%"}, "number density": {"bar": "met", "least_change_taken_as_resolved": "8%"}}}, "density_g_per_cm3": {"mean": 2.542, "standard_error": 0.011}, "atoms_per_nm3": {"mean": 69.906, "standard_error": 0.294}, "mean_coordination": {"mean": 4.231, "standard_error": 0.006}, "formation_energy_ev_per_atom": {"mean": -3.024, "standard_error": 0.007}, "r2scan_gap_ev": {"mean": 4.768, "standard_error": 0.038}, "hse06_gap_ev": {"mean": 5.87, "standard_error": 0.039}, "each_glass_density_g_per_cm3": [2.559, 2.574, 2.558, 2.517, 2.536, 2.504, 2.516, 2.601, 2.489, 2.539, 2.603, 2.592, 2.53, 2.468, 2.588, 2.498], "neighbours": {"Al": {"O": {"number": 4.152, "distance_angstrom": 1.792}}, "Si": {"O": {"number": 4.003, "distance_angstrom": 1.63}}, "Y": {"O": {"number": 6.346, "distance_angstrom": 2.392}}}, "small_cells": {"asked": 6, "relaxed": 6, "with_hse06": 6, "whose_relaxation_ended_early": 0, "with_crystalline_order": 0}, "run_times": ["a learned potential's quench at 7 K/ps in LAMMPS, 4 melts to a run, 4 runs (401 atoms): 4,812 to 4,901 s each on 4 vCPUs (AMD EPYC).", "a learned potential's quench of 6 small cells in LAMMPS (79 atoms): 186 s on 4 vCPUs (AMD EPYC).", "r²SCAN relaxation, 6 runs (79 to 82 atoms): 25 to 59 s each on 16 vCPUs (AMD EPYC, Intel Xeon).", "r²SCAN single point, 6 runs (79 to 82 atoms): 7 to 17 s each on 16 vCPUs (AMD EPYC, Intel Xeon).", "HSE06 single point, 6 runs (79 to 82 atoms): 21 to 32 s each on 16 vCPUs (AMD EPYC, Intel Xeon)."]}